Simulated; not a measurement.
{"step": "Ru(EtCp)2* → Ru(EtCp)* + (EtCp)*", "covered_by": "(EtCp)*, 3 in the cell, or 1.9 a nm²", "abbreviations": {"EtCp": "ethylcyclopentadienyl, C7H9"}, "face": "RuAl(100)", "about": "Part of a network of reactions for the thermal atomic layer deposition of RuAl on itself. The slab was cut from the crystal at rev-vdW-DF2's lattice (a = 2.993 Å), and is 8.8 Å thick, with its lowest 57% of atoms held and Al outermost. In rev-vdW-DF2 it had the lowest surface energy of 8 endings of 5 low-index faces that aren't polar, each in its smallest cell, at chemical potentials midway between those of the film's equilibria with its two neighbouring solids. In rev-vdW-DF2's tests of this slab with Cl, CO and an adatom, a finer k-mesh than the energies' moved an energy of adsorption by up to 0.02 eV (0.9%), a wider cell (where the site was the same) by 0.02 eV (0.9%), and more held layers by 0.02 eV (1.2%), where the percentages are of those energies' mean size.", "method": "Plane-wave PAW DFT in our DFT code. rev-vdW-DF2 made the structures and vibrations, from starts that learned potentials proposed, and r²SCAN+rVV10, optB88-vdW and RPBE are single points on those structures. optB88-vdW is close kin to rev-vdW-DF2, so their agreement shows little. RPBE has no dispersion, so it binds large fragments too weakly, to the slab and to each other. A star marks what is adsorbed. Energies are electronic, with no zero-point energy unless they say so. PET-MAD ran with D3 dispersion. The slab is Al72Ru54, with its lowest 72 atoms held, in a cell of 1.61 nm² by 30 Å, with a dipole correction. Its k-mesh is 2×2 shifted for structures and 3×3 for energies, which are extrapolated from a Gaussian smearing of 0.2 eV. Each energy had a search for lower electronic states. rev-vdW-DF2's also tested for a magnet, and the other methods have spin only where it found one. In a bond or a structure the slab's atoms are marked (s) and the layer's (l), and z is from the slab's highest atom under the layer alone. Atoms count as bonded within 1.22 times the sum of their covalent radii plus 0.1 Å, and hollows of different stacking aren't told apart. Wavenumbers are with the slab held still, so by the reduced mass the stretch of a bond to one of its atoms is too low, by up to about half where that atom is much the lighter. The layer is held still too, so the stretch of a heavy atom's bond to one of its light atoms can be several times too low. The layer's copies are spectators, and whatever the equation names is added to them. Every structure has that same count, which stay whole on the slab but are arranged anew, and its energy is taken against the layer alone, as its own search arranged it, which needn't be the lowest way. What is added can squeeze the spectators into the rest of a small cell, which can cost more than on a wide face at this coverage. Only a metal atom that is added, bare or in a complex, may bond to spectators, and not if one of its ligands is their like. Any other bond to one counts as another species, and so as another step. Whether such a layer would form, or last at a process's temperature, isn't tested here. Each reactant and product is at its lowest found, in a cell of its own with the whole layer. But Ru(EtCp)2* was sought by landing the free molecule, so a lower form may lie behind a barrier. A path may pass through such a form, and the values still count from the given one.", "the_layer_alone_in_rev-vdW-DF2": {"copies_by_their_bonds": {"C to 1 Al": 3}}, "search": "The learned potential PET-MAD began 64 scans, and refined the lowest. Another search began from a low pose of Ru(EtCp)2* that DFT had relaxed. DFT tried only the lowest few paths, and a lower one may exist. Moves between sites, of the spectators too, are taken to be faster than the step.", "known_errors": ["Against 15 barriers of small molecules on Ru, Rh, Ir and NiAl, derived from measurements (three are those of functionals that match molecular beams, one of them RPBE), the mean absolute error was 0.41 eV (46% of the mean size) in rev-vdW-DF2, 0.50 (55%) in r²SCAN+rVV10, 0.35 (39%) in optB88-vdW and 0.16 (18%) in RPBE. On average rev-vdW-DF2 put the 7 from the gas 0.56 eV (77%) too low, the 5 splittings on the surface 0.29 eV (31%) too low and the 3 recombinations 0.28 eV (22%) too high. In rev-vdW-DF2, 29 differences between them of over 0.2 eV (0.87 on average) were 58% off, and 86% had the right sign. So rev-vdW-DF2 missed our pass mark (0.2 eV and 25%, with differences under 50% off and 85% right in sign). RPBE met it. Trends between faces are barely tested. No measured case had a halogen, a precursor or a large ligand, or was on Mo or a silicide.", "In all 26 whole reactions that were checked against tabulated enthalpies (of metal halides, carbonyls and RuO₄), all four methods put the way from the gaseous precursor to the film too far uphill, by a mean 1.6 to 1.9 eV a molecule (47% to 57% of the mean size). Their spread doesn't show this error, and how it's shared among the steps is unknown.", "That check is of clean faces. Among spectators only two values were checked, water's binding among O on Ru and CO's barrier to burning among O on Rh (with 0.44 of a layer, against the measured 0.5), and the mean absolute error was 0.18 eV (20% of the mean size) in rev-vdW-DF2, 0.33 (37%) in r²SCAN+rVV10, 0.18 (21%) in optB88-vdW and 0.27 (30%) in RPBE. These are too few for a pass.", "A lower arrangement may exist. A fragment that is no step's reactant has seldom had such a start.", "Of 161 random states and tops on covered faces, a search twice as long from another seed found one lower by over 0.1 eV for 29 (18%), by 1.12 eV at most, and only a higher one for 25. It found one for 1 of the 2 that had none.", "In 14 random cases with no spin in the narrower cells, VASP's r²SCAN+rVV10 gave the saddles' heights over their two ends within 0.008 eV of this program's on average (1.0% of their mean size), and 0.04 eV at worst."], "outcome": "On the lowest proposed path DFT couldn't converge this step's saddle, so the barrier is only an estimate, which may be too high or too low. The top is no stationary point: DFT relaxed it with its reacting coordinates held where PET-MAD's path was highest, and with springs on any other bond within the adsorbate that was about to part. Its distances from the slab were held too, as a first relaxation slid away from that point or was otherwise unsound. ", "in_rev-vdW-DF2": {"apart": {"Ru(EtCp)2*": "it lies clear of the slab"}, "at_the_top": {"bonds_to_the_slab_Å": {"C12–Al(s)": [2.18], "C14–Al(s)": [2.09], "H15–Al(s)": [2.01]}, "own_bonds_Å": {"C2–C6": 1.52, "Ru1–C9": 2.24, "C6–C9": 1.51, "Ru1–C10": 2.23, "C9–C10": 1.43, "Ru1–C12": 2.3, "C10–C12": 1.45, "Ru1–C14": 2.21, "C12–C14": 1.51, "C14–H15": 1.15, "Ru1–C16": 2.16, "C9–C16": 1.43, "C14–C16": 1.45, "C18–C22": 1.52, "Ru1–C25": 2.23, "C22–C25": 1.5, "Ru1–C26": 2.28, "C25–C26": 1.42, "Ru1–C28": 2.28, "C26–C28": 1.43, "Ru1–C30": 2.18, "C28–C30": 1.42, "Ru1–C32": 2.15, "C25–C32": 1.44, "C30–C32": 1.44}, "bader_charge_e": -0.75, "bader_charges_e": {"Ru1": 0.59, "C2": 0.03, "C6": 0.07, "C9": -0.07, "C10": -0.11, "C12": -0.45, "C14": -0.53, "C16": -0.13, "C18": 0.03, "C22": 0.07, "C25": -0.08, "C26": -0.13, "C28": -0.12, "C30": -0.1, "C32": -0.11}, "work_function_eV": {"the_layer_alone": 3.45, "with_it": 2.87}, "wavenumbers_cm-1": "45 62 64 73 87 87 105 110 118 129 157 170 198 232 234 243 253 289 299 354 370 390 401 434 449 528 545 560 582 596 614 623 673 764 772 781 800 802 815 826 833 842 847 873 890 898 976 978 986 1011 1042 1045 1049 1053 1057 1061 1063 1124 1180 1198 1199 1215 1248 1259 1264 1311 1314 1350 1362 1366 1374 1380 1380 1417 1420 1439 1448 1451 1455 1463 1472 2305 2441 2913 2914 2948 2952 2960 2961 3021 3021 3035 3048 3099 3110 3123 3132 3135 3137", "to_the_nearest_spectators_Å": ["H29–H(l) 1.97", "H27–H(l) 1.99", "H19–H(l) 2.09"]}}, "notes": ["In RPBE the reactant lies above the free molecule at this structure, so barriers and rates from that state mean little there."], "run_times": ["a search for a fragment's layers with the learned potential PET-MAD (302 atoms): 15,722 s on 16 vCPUs (Intel Xeon).", "anneals by molecular dynamics, and relaxations with a learned potential, and not DFT (174 atoms): 101 s on one shared H100.", "relaxations with a learned potential, and not DFT (174 atoms): 2 s on one shared H100.", "rev-vdW-DF2 relaxation of a slab in our DFT code, 5 runs (174 atoms): 283 to 2,037 s each on 16 vCPUs (AMD EPYC, Intel Xeon).", "rev-vdW-DF2 single point on a slab in our DFT code, with a search for lower electronic states, 2 runs (174 atoms): 85 to 682 s each on 16 vCPUs (AMD EPYC, Intel Xeon).", "a search for a fragment's poses with the learned potential PET-MAD (159 atoms): 1,028 s on 16 vCPUs (AMD EPYC).", "a search for a step's saddles with the learned potential PET-MAD, 3 runs (159 to 207 atoms): 8,593 to 13,053 s each on 16 vCPUs (AMD EPYC, Intel Xeon).", "a search for a fragment's poses among spectators with the learned potential PET-MAD (207 atoms): 1,853 s on 16 vCPUs (Intel Xeon).", "rev-vdW-DF2 search for a saddle and its ends in our DFT code, with the learned potential PET-MAD choosing the steps, 3 runs (207 atoms): 16,741 to 33,798 s each on 16 vCPUs (Intel Xeon).", "r²SCAN+rVV10 single point on a slab in our DFT code, with a search for lower electronic states (174 atoms): 469 s on 16 vCPUs (AMD EPYC).", "optB88-vdW single point on a slab in our DFT code, with a search for lower electronic states (174 atoms): 160 s on 16 vCPUs (Intel Xeon).", "RPBE single point on a slab in our DFT code, with a search for lower electronic states (174 atoms): 151 s on 16 vCPUs (Intel Xeon).", "rev-vdW-DF2 relaxation of a held top in our DFT code, with the learned potential PET-MAD choosing the steps, 3 runs (207 atoms): 395 to 1,108 s each on 16 vCPUs (AMD EPYC, Intel Xeon).", "rev-vdW-DF2 single point on a slab in our DFT code, with a search for lower electronic states (207 atoms): 240 s on 32 vCPUs (AMD EPYC).", "r²SCAN+rVV10 single point on a slab in our DFT code, with a search for lower electronic states (207 atoms): 157 s on 32 vCPUs (AMD EPYC).", "optB88-vdW single point on a slab in our DFT code, with a search for lower electronic states (207 atoms): 63 s on 32 vCPUs (AMD EPYC).", "RPBE single point on a slab in our DFT code, with a search for lower electronic states (207 atoms): 44 s on 32 vCPUs (AMD EPYC).", "a run of our DFT code that needed more memory, 6 runs (207 atoms): 251 to 2,401 s each on 16 vCPUs (AMD EPYC, Intel Xeon).", "rev-vdW-DF2 force constants of an adsorbate by finite differences in our DFT code, 6 runs (207 atoms): 882 to 2,528 s each on 32 vCPUs (AMD EPYC, Intel Xeon)."]}